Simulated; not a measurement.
{"formula": "KSiH3", "space_group": "Pnma", "property": "Seebeck coefficient against doping and temperature", "of": {"carriers": "electrons"}, "method": {"name": "Boltzmann equation at a constant relaxation time, on r²SCAN's bands with spin–orbit coupling", "program": "The DFT code and BoltzTraP2 26.3.1", "known_error": "In our only tests with gaps over 1 eV in r²SCAN, on three oxides and TiCoSb, whose gaps reach 2.2 eV, it fell short of all 14 measured coefficients, typically by a third. Our checks add no k-points between the lines that a note describes, so a value can occasionally be off by several times what they show, above all where many bands cross near an edge, as in a supercell."}, "notes": ["Each mass is that of one parabolic band with as many electrons and the same conductivity or Seebeck coefficient.", "The values without an axis are for grains of all orientations side by side.", "While one sign of carrier conducts, the coefficient depends on how the relaxation time changes with energy, and not on its length. The second set of values has scattering in proportion to the density of states, which in doped crystals missed measurements by more, nearly always falling short, and sometimes had the wrong sign.", "Doping only moves the Fermi level in the static crystal's bands, which is crude at 10²¹ per cm³. Phonon drag and polarons are left out, and whether the crystal can be so doped or so heated isn't calculated.", "The remaining notes are on the crystal's structure and ground state.", "The gap in r²SCAN is typically 20 to 30% too narrow, by our tests."], "values": {"net_doping_per_cm3": [1e+18, 1e+19, 1e+20, 1e+21], "seebeck_coefficient_microvolt_per_K": {"300 K": [-460, -268, -122, -88], "600 K": [-627, -432, -259, -141], "900 K": [-728, -531, -341, -178]}, "seebeck_coefficient_with_scattering_by_density_of_states_microvolt_per_K": {"300 K": [-399, -206, -37, -33], "600 K": [-503, -306, -122, -45], "900 K": [-586, -388, -199, -78]}, "seebeck_coefficient_by_axis_microvolt_per_K": {"a": {"300 K": [-474, -282, -151, -79], "600 K": [-654, -458, -281, -138], "900 K": [-743, -546, -353, -181]}, "b": {"300 K": [-453, -259, -103, -100], "600 K": [-613, -417, -247, -152], "900 K": [-728, -531, -343, -191]}, "c": {"300 K": [-462, -270, -124, -85], "600 K": [-625, -429, -254, -131], "900 K": [-716, -518, -327, -160]}}, "conductivity_over_relaxation_time_1e18_per_ohm_m_s": {"300 K": [0.037, 0.36, 3.1, 19], "600 K": [0.026, 0.26, 2.4, 19], "900 K": [0.021, 0.21, 2.1, 18]}, "conductivity_over_relaxation_time_by_axis_1e18_per_ohm_m_s": {"a": {"300 K": [0.023, 0.23, 2.1, 18], "600 K": [0.02, 0.2, 1.9, 17], "900 K": [0.018, 0.18, 1.8, 16]}, "b": {"300 K": [0.049, 0.48, 3.8, 18], "600 K": [0.032, 0.31, 2.8, 20], "900 K": [0.025, 0.25, 2.4, 21]}, "c": {"300 K": [0.038, 0.38, 3.2, 20], "600 K": [0.027, 0.27, 2.5, 19], "900 K": [0.022, 0.21, 2.1, 18]}}, "fermi_level_above_the_conduction_band_bottom_eV": {"300 K": [-0.07, -0.01, 0.08, 0.21], "600 K": [-0.22, -0.1, 0.03, 0.2], "900 K": [-0.42, -0.24, -0.05, 0.16]}, "conductivity_mass_in_electron_masses": {"300 K": [0.76, 0.78, 0.92, 1.5], "600 K": [1.1, 1.1, 1.2, 1.5], "900 K": [1.3, 1.3, 1.4, 1.5]}, "seebeck_mass_in_electron_masses": {"300 K": [0.77, 0.79, 0.99, 3.1], "600 K": [1.4, 1.4, 1.7, 2.8], "900 K": [2.1, 2.1, 2.2, 2.6]}, "highest_power_factor_over_relaxation_time_1e10_W_per_m_K2_s": {"300 K": 14, "600 K": 37, "900 K": 58}, "doping_at_that_power_factor_per_cm3": {"300 K": 1e+21, "600 K": 1e+21, "900 K": 1e+21}, "seebeck_coefficient_at_that_power_factor_microvolt_per_K": {"300 K": -88, "600 K": -141, "900 K": -178}, "with_a_coefficient_of_at_least_100_microvolt_per_K": {"highest_power_factor_over_relaxation_time_1e10_W_per_m_K2_s": {"300 K": 12}, "doping_at_that_power_factor_per_cm3": {"300 K": 6e+20}, "seebeck_coefficient_at_that_power_factor_microvolt_per_K": {"300 K": -100}}, "gap_of_these_bands_eV": 2.7}, "structure": {"cell": {"a": 8.761, "b": 5.343, "c": 6.832}, "sites": [["K", "4c", 0.188, 0.25, 0.1529], ["Si", "4c", 0.0463, 0.25, 0.6533], ["H", "4c", 0.3745, 0.25, 0.8051], ["H", "8d", 0.0794, 0.0408, 0.8033]], "relaxed_in": "r²SCAN", "starting_structure": "a measured one from the Crystallography Open Database"}, "ground_state": {"method": "r²SCAN", "program": "dft", "energy_above_hull_meV_per_atom": 40, "magnetic_order": "none"}, "notes_on_the_results": {"notes": ["The bands have a gap of 2.70 eV, against a gap of 2.70 eV without spin–orbit coupling.", "Within 0.3 eV of their bottom, the conduction bands have minima at Γ (one valley), at Γ (one valley, 0.14 eV higher), at a point near k = (0.19, 0.21, 0) (4 valleys, 0.15 eV higher) and at the zone-boundary point k = (0, 0, 0.5) (one valley, 0.30 eV higher). Here k is in the reciprocal axes of the conventional cell. Valleys with a barrier of under 15 meV between them count as one. Where two bands cross, the interpolation can make the crossing look like a valley.", "The sums count the calculated bands' states within 1.2 eV of the band edges, with BoltzTraP2's limit on the Fermi function's argument (fd._FD_XMAX) set to 60. For the second set, our script finds the mean squared velocity at each energy in bins of 0.005 meV, on up to eight randomly shifted k-meshes.", "BoltzTraP2 interpolated the bands from 337 k-points that symmetry leaves distinct, and misses further points near the edges by about 3 meV. The crystal's lattice planes lie up to 8.8 Å apart, so each k-point near a band edge was put on a line of 12 across the zone, at right angles to those planes. As a check, the sums were repeated with lines of half as many, and with a Fourier series that is smoother from one line to the next, each time with other random shifts. That changes the given tables of Seebeck coefficients and conductivities by 4% or less, with a coefficient's size taken as at least 86 μV/K and at most 500.", "The highest power factor is sought among the dopings of 10¹⁷ to 10²¹ per cm³ that give the coefficient the carriers' own sign, and leave the Fermi level within 0.5 eV of the gap. At 300, 600 and 900 K it is still rising at one of those limits. At 300 K its coefficient is under 100 μV/K in size, so the carriers' own conduction of heat would leave a poor thermoelectric."]}, "run_times": {"this_property": ["r²SCAN+SOC single point with band energies, 3 runs (20 atoms, 36 k-points): from 10 s (bands at 30 k-points) to 42 s (bands at 87 k-points) on 16 vCPUs (Intel Xeon), summing to 64 s.", "r²SCAN+SOC single point with band energies (20 atoms, 36 k-points, bands at 219 k-points): 92 s on 16 vCPUs (Intel Xeon).", "BoltzTraP2, band interpolation and Boltzmann transport, 3 runs (20 atoms, 9 bands): from 9 s to 12 s (both of those: 337 irreducible k-points) on 4 vCPUs (AMD EPYC), summing to 31 s.", "BoltzTraP2, band interpolation and search for valleys (20 atoms, 9 bands, 124 irreducible k-points): 2 s on 4 vCPUs (Intel Xeon).", "Together these used 44 vCPU-minutes."]}}